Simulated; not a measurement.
{"formula": "Cs4KLiFe2F12", "space_group": "R-3m", "property": "band gap and magnetic moments under pressure", "method": {"name": "r²SCAN+U (U = 2.5 eV on Fe), from cells of slightly less and more volume with the shape and atoms relaxed, at 0 K", "program": "dft", "known_error": "In our tests of r²SCAN on nine mostly stiff crystals without moments, the gap's dE/d ln V was on average 1.0 eV from the measured one and its dE/dP 7 meV per GPa, though a soft crystal's error per GPa can be many times that, and those tests say nothing of a magnet's slopes."}, "notes": ["The remaining notes are on the crystal's structure and ground state.", "In our tests on five chlorides and bromides, the gap in r²SCAN with a U was up to 1.5 eV too narrow. We have tested no fluoride, whose gap may be several eV too narrow.", "r²SCAN+U can choose the wrong magnetic order, or give one to a crystal that really has none."], "caution": "Some of these results are doubtful; see the notes after them.", "structure": {"cell": {"a": 6.344, "c": 30.877}, "sites": [["Cs", "6c", 0, 0, 0.1333], ["Cs", "6c", 0, 0, 0.2855], ["K", "3a", 0, 0, 0], ["Li", "3b", 0, 0, 0.5], ["Fe", "6c", 0, 0, 0.4159], ["F", "18h", 0.1384, 0.8616, 0.4565], ["F", "18h", 0.1457, 0.8543, 0.6184]], "relaxed_in": "r²SCAN+U (U = 2.5 eV on Fe)", "starting_structure": "a calculated one from the Materials Project"}, "values": {"gap_slope_with_pressure_meV_per_GPa": -7.6, "gap_slope_with_log_volume_eV": 0.27, "least_direct_gap_slope_with_log_volume_eV": 0.27, "log_moment_slope_with_log_volume": 0.0, "hydrostatic_bulk_modulus_GPa": 34.8}, "ground_state": {"method": "r²SCAN+U", "program": "dft", "energy_above_hull_meV_per_atom": 0, "band_gap_eV": 4.02, "magnetic_order": "antiferromagnetic", "kind_of_order_is_decided_in_this_method": false}, "notes_on_the_results": {"notes": ["With 2% less and more volume (steps of 0.02 in ln V), and the shape and atoms relaxed, in the same magnetic order, the pressure changes by +0.74 and −0.66 GPa, which is a bulk modulus of 34.8 GPa. Each 1% of volume changes a by 0.36% and c by 0.29%.", "The r²SCAN+U gap changes by −6 meV when squeezed and by +5 meV when stretched, so dE/d ln V is 0.27 eV and dE/dP is −7.6 meV per GPa.", "The gap stays direct, so the least direct gap has nearly the same slope.", "The integral of the spin density's size, which is 0.51 μB per atom, changes by 0.00% when squeezed and by 0.00% when stretched, so d ln m/d ln V is 0.00.", "A slope of under 1 eV in the volume is within the method's error, so even its sign is unsure.", "The remaining notes are on the crystal's structure and ground state.", "The magnetic order is undecided, since the lowest states are too close to rank with confidence.", "The gap depends on the order: in r²SCAN+U and on the same k-points, another state, with a net moment of 10.0 μB per formula unit, has a gap that is 0.08 eV narrower."]}, "run_times": {"this_property": ["r²SCAN+U relaxation in a fixed cell, 5 runs (20 atoms, 108 k-points, spin-polarised): from 22 s (1 step) to 51 s (6 steps) on 16 vCPUs (AMD EPYC), summing to 3.0 min.", "r²SCAN+U single point with band energies, 3 runs (20 atoms, 108 k-points, bands at 21 k-points, spin-polarised): 23 to 27 s each on 16 vCPUs (AMD EPYC), summing to 76 s.", "Together these used 69 vCPU-minutes."]}}